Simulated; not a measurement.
{"reaction": "P(OiPr)3 → PH(OiPr)2 + Me2CO", "what": "β-Hydride elimination from OiPr in triisopropoxyphosphine, in the gas", "ligands": {"OiPr": "isopropoxo"}, "about": "Each species is calculated as one uncharged molecule in vacuum, in its lowest form found, whatever its form in a real solid, liquid or vapour. Molecules are chosen to fill series, and some have never been made.", "series": ["β-Hydride elimination from OiPr in M(OiPr)3, in the gas", "β-Hydride elimination from X in PX3, in the gas"], "method": {"program": "The DFT code, in Gaussian basis sets, with all electrons and scalar relativity (X2C).", "structures": "Shapes, conformers and spins were searched with the learned potential OrbMol-v2. The lowest few of each spin were then relaxed in PBE0-D3(BJ), which also gave the harmonic vibrations. That used x2c-TZVPPall on C and H, and the energies' basis on other atoms.", "energies": "Single points on those structures, each with a search for lower electronic states, in x2c-TZVPPall (quadruple zeta from K on) with added diffuse functions, and with no counterpoise correction. Open shells are unrestricted, and so is a singlet where that lowers it. Each species has the spin that is lowest in ωB97M-V, which is the main method. ωB97M(2) is a double hybrid.", "CCSD(T)": "On restricted Hartree–Fock orbitals, in x2c-TZVPPall, plus MP2's change on going to x2c-QZVPPall with added diffuse functions. Hf to Hg instead have cc-pwCVTZ-PP and cc-pwCVQZ-PP, with core potentials. The valence is correlated, with any shells just under it, and the rest is frozen. It isn't extrapolated to a complete basis.", "thermal_terms": "An ideal gas at 1 bar, of rigid rotors with PBE0-D3(BJ)'s unscaled harmonic vibrations. The entropy of modes under about 100 cm⁻¹ is damped by Grimme's formula. Only one conformer counts, so entropies and free energies of floppy molecules are rough. All the methods share these terms, and the spin–orbit shift.", "charges_and_bond_orders": "Intrinsic charges and spin populations come from the DFT code's own form of intrinsic atomic orbitals, and bond orders are Wiberg–Mayer indices in similar orbitals.", "spin_orbit_coupling": "Only degenerate radicals' first-order lowering is counted, from their PBE0 orbitals, or for a free atom from the DFT code's built-in PBE atom."}, "check_against_measurements": "This kind of step is unchecked, as the check had no such case. On 16 measured enthalpies of reductive elimination (of H2, CH4, SiH4 or a halogen, mostly from groups 13 and 14), ωB97M-V is off by a mean of 11 kJ/mol (3.7%), and passes the marks that were set beforehand.", "check_of_the_search": "Of 139 random reactions that were searched again, with 2.5 times the effort and other random starts, 0 of 263 species and 2 of 32 saddles came out over 4 kJ/mol lower. The largest fall in a barrier was 41 kJ/mol (13%). The reaction enthalpies moved by a mean of 0.1 kJ/mol (0.04%). That leaves out 1 whose repeat hadn't ended.", "products_less_reactants": {"enthalpy_at_298_K_kJ_per_mol": {"ωB97M-V": 125.8, "PBE0-D3(BJ)": 122.8, "r²SCAN-D4": 121.6, "ωB97M(2)": 124.6, "CCSD(T)": 125.8}, "agreement": "The 5 values agree on its sign. They span 4 kJ/mol, or 3% of ωB97M-V's.", "its_parts_kJ_per_mol": {"ωB97M-V electronic energy": 140.6, "spin–orbit shift": 0.0, "PBE0-D3(BJ) zero-point energy": -17.1, "heating to 298 K": 2.3}, "PBE0-D3(BJ)_entropy_at_298_K_J_per_mol_K": 195, "ωB97M-V_Gibbs_energy_at_1_bar_kJ_per_mol": {"298 K": 68, "500 K": 27, "700 K": -13}, "D3(BJ)_dispersion's_part_of_PBE0's_value_kJ_per_mol": 15.7}, "barrier": {"path": "One step, in the reactant's spin, in which a hydrogen moves from the ligand's β carbon to the centre, through a four-membered ring. No other mechanism was searched, and one may be faster.", "search": "It's the lowest found in 48 tries with the learned potential OrbMol-v2, refined in PBE0-D3(BJ). Only the potential's own saddle, which lies close by, was followed downhill to both sides.", "check_against_measurements": "This reaction counts as unchecked, as the check had too few cases like it. A check on 9 measured activation energies (of β-hydride elimination from alkyls of B, Al and Ga, and of the decay of SiH4, Si2H6 and GeH4) missed its marks, as only 5 gave a saddle in PBE0. With ωB97M-V added for such saddles, 9 of the same cases give one, and ωB97M-V is off by a mean of 10 kJ/mol (6.3%), and most on Si2H6, whose saddle lies under its products. Its changes between like molecules are 83% off, and too few are clear for a verdict.", "from_the_separate_reactants_to_the_saddle_without_tunnelling": {"enthalpy_at_298_K_kJ_per_mol": {"ωB97M-V": 254.4, "PBE0-D3(BJ)": 240.1, "r²SCAN-D4": 228.2, "ωB97M(2)": 255.5, "CCSD(T)": 259.3}, "agreement": "The 5 values agree on its sign. They span 31 kJ/mol, or 12% of ωB97M-V's.", "its_parts_kJ_per_mol": {"ωB97M-V electronic energy": 269.0, "spin–orbit shift": 0.0, "PBE0-D3(BJ) zero-point energy": -13.6, "heating to 298 K": -1.0}, "PBE0-D3(BJ)_entropy_at_298_K_J_per_mol_K": -9, "ωB97M-V_Gibbs_energy_at_1_bar_kJ_per_mol": {"298 K": 257, "500 K": 258, "700 K": 258}, "D3(BJ)_dispersion's_part_of_PBE0's_value_kJ_per_mol": -3.5}, "saddle_in_PBE0-D3(BJ)": {"imaginary_wavenumber_cm⁻¹": 404, "breaking": [{"bond": "C–H", "length_Å": 1.286, "order": 0.51}, {"bond": "P–O", "length_Å": 2.077, "order": 0.31}], "forming": [{"bond": "P–H", "length_Å": 1.694, "order": 0.32}], "moving_hydrogen's_intrinsic_charge_e": 0.01, "centre's_intrinsic_charge_e": 1.2, "atoms_Å": "P 0.000 0.000 0.000; C -3.821 -0.592 0.890; C -2.666 -0.835 -0.055; C -2.502 -2.299 -0.408; O -1.484 -0.354 0.593; H -3.681 -1.155 1.815; H -3.896 0.466 1.140; H -4.759 -0.908 0.430; H -2.808 -0.256 -0.971; H -1.676 -2.443 -1.105; H -3.412 -2.678 -0.878; H -2.310 -2.887 0.492; C 1.416 -2.618 -1.473; C 1.666 -1.632 -0.349; C 2.503 -2.172 0.792; O 1.918 -0.383 -0.699; H 1.087 -3.591 -1.103; H 2.353 -2.752 -2.019; H 0.674 -2.230 -2.171; H 0.513 -1.600 0.218; H 3.534 -2.255 0.439; H 2.168 -3.154 1.132; H 2.492 -1.469 1.625; C -0.684 0.447 -3.839; C 0.214 0.609 -2.636; C 0.572 2.049 -2.348; O -0.512 0.040 -1.526; H -0.938 -0.602 -3.995; H -1.610 1.012 -3.712; H -0.176 0.815 -4.732; H 1.131 0.032 -2.752; H 1.089 2.481 -3.206; H -0.326 2.639 -2.154; H 1.238 2.112 -1.487"}}, "rates": {"method": "Transition-state theory for this one path, with no tunnelling or recrossing. It's capped where the step or its reverse would outrun the collisions of hard spheres 5 Å across. It's the forward rate alone, in the high-pressure limit, so a small molecule at a reactor's pressure can be far slower, and a surface far faster. The rates aren't checked against measurements, and an error of 10 kJ/mol changes one 8-fold at 300 °C. The methods share their entropies, whose error can be tenfold too, and isn't in the spread.", "200 °C": {"log10_of_the_rate_per_s": {"ωB97M-V": -15.5, "PBE0-D3(BJ)": -13.9, "r²SCAN-D4": -12.6, "ωB97M(2)": -15.6, "CCSD(T)": -16.0}, "spread_across_methods_in_powers_of_ten": 3.4, "in_ωB97M-V": {"set_by": "the saddle", "ΔH_kJ_per_mol": 254, "log10_of_the_prefactor_of_exp(−ΔH/RT)_per_s": 12.6}}, "300 °C": {"log10_of_the_rate_per_s": {"ωB97M-V": -10.4, "PBE0-D3(BJ)": -9.1, "r²SCAN-D4": -8.0, "ωB97M(2)": -10.5, "CCSD(T)": -10.9}, "spread_across_methods_in_powers_of_ten": 2.8, "in_ωB97M-V": {"set_by": "the saddle", "ΔH_kJ_per_mol": 254, "log10_of_the_prefactor_of_exp(−ΔH/RT)_per_s": 12.7}}, "400 °C": {"log10_of_the_rate_per_s": {"ωB97M-V": -6.9, "PBE0-D3(BJ)": -5.8, "r²SCAN-D4": -4.8, "ωB97M(2)": -7.0, "CCSD(T)": -7.3}, "spread_across_methods_in_powers_of_ten": 2.4, "in_ωB97M-V": {"set_by": "the saddle", "ΔH_kJ_per_mol": 254, "log10_of_the_prefactor_of_exp(−ΔH/RT)_per_s": 12.8}}}, "species": [{"species": "P(OiPr)3", "name": "triisopropoxyphosphine", "formula": "C9H21O3P", "spin": "singlet", "starts_relaxed": {"by the learned potential": 48, "by DFT, until clearly higher": 2}, "in_PBE0-D3(BJ)": {"bonds_to_the_centre": [{"ligand": "OiPr", "count": 1, "distances_Å": {"P–O": 1.606}, "bond_order": 0.88, "relaxed_force_constant_N_per_m": 458, "ligand's_intrinsic_charge_e": -0.39}, {"ligand": "OiPr", "count": 1, "distances_Å": {"P–O": 1.643}, "bond_order": 0.79, "relaxed_force_constant_N_per_m": 383, "ligand's_intrinsic_charge_e": -0.43}, {"ligand": "OiPr", "count": 1, "distances_Å": {"P–O": 1.63}, "bond_order": 0.8, "relaxed_force_constant_N_per_m": 420, "ligand's_intrinsic_charge_e": -0.41}], "angles_degrees": {"O–P–O": [97, 98, 104]}, "centre's_charge_e": {"intrinsic": 1.23, "Bader": 2.3}, "dipole_moment_D": 1.73, "highest_filled_level_eV": -6.75, "orbital_gap_eV": 6.57, "zero_point_energy_kJ_per_mol": 782.0, "entropy_at_298_K_J_per_mol_K": 549, "strongest_harmonic_infrared_bands_[cm⁻¹,km/mol]": [[760, 114], [1002, 704], [1410, 96], [3052, 104], [3134, 183]], "atoms_Å": "P 0.000 0.000 0.000; C -3.381 0.044 -1.178; C -2.445 -0.968 -0.559; C -3.169 -2.022 0.245; O -1.546 -0.278 0.335; H -3.958 0.549 -0.400; H -2.819 0.791 -1.737; H -4.078 -0.451 -1.857; H -1.851 -1.447 -1.342; H -2.465 -2.741 0.666; H -3.876 -2.561 -0.388; H -3.722 -1.559 1.064; C 0.523 -3.145 1.345; C 1.385 -2.174 0.567; C 2.510 -2.856 -0.177; O 0.588 -1.481 -0.399; H 1.126 -3.693 2.072; H 0.062 -3.866 0.666; H -0.267 -2.619 1.881; H 1.805 -1.434 1.261; H 2.107 -3.574 -0.894; H 3.161 -3.390 0.518; H 3.111 -2.126 -0.722; C 1.236 -0.084 -3.340; C 0.998 0.923 -2.236; C 0.818 2.333 -2.750; O -0.188 0.559 -1.520; H 1.340 -1.085 -2.923; H 0.394 -0.082 -4.034; H 2.143 0.165 -3.896; H 1.850 0.902 -1.542; H 1.701 2.655 -3.307; H -0.046 2.381 -3.416; H 0.655 3.027 -1.925"}}, {"species": "PH(OiPr)2", "name": "diisopropoxyphosphine", "formula": "C6H15O2P", "spin": "singlet", "starts_relaxed": {"by the learned potential": 32, "by DFT, until clearly higher": 3}, "in_PBE0-D3(BJ)": {"bonds_to_the_centre": [{"ligand": "H", "count": 1, "distances_Å": {"P–H": 1.43}, "bond_order": 0.92, "relaxed_force_constant_N_per_m": 304, "ligand's_intrinsic_charge_e": -0.07}, {"ligand": "OiPr", "count": 1, "distances_Å": {"P–O": 1.638}, "bond_order": 0.83, "relaxed_force_constant_N_per_m": 418, "ligand's_intrinsic_charge_e": -0.41}, {"ligand": "OiPr", "count": 1, "distances_Å": {"P–O": 1.624}, "bond_order": 0.86, "relaxed_force_constant_N_per_m": 434, "ligand's_intrinsic_charge_e": -0.39}], "angles_degrees": {"H–P–O": [92, 99], "O–P–O": [105]}, "centre's_charge_e": {"intrinsic": 0.87, "Bader": 2.08}, "dipole_moment_D": 1.53, "highest_filled_level_eV": -6.86, "orbital_gap_eV": 6.68, "zero_point_energy_kJ_per_mol": 545.3, "entropy_at_298_K_J_per_mol_K": 448, "strongest_harmonic_infrared_bands_[cm⁻¹,km/mol]": [[882, 136], [995, 281], [1161, 90], [2306, 124], [3138, 96]], "atoms_Å": "P 0.000 0.000 0.000; H -0.039 1.243 0.707; C -0.550 0.903 -3.671; C 0.046 -0.017 -2.632; C 1.364 -0.620 -3.071; O 0.235 0.751 -1.437; H -1.495 1.318 -3.322; H 0.134 1.728 -3.880; H -0.730 0.361 -4.602; H -0.663 -0.825 -2.408; H 1.235 -1.187 -3.995; H 2.097 0.169 -3.249; H 1.757 -1.292 -2.307; C 2.633 0.844 2.090; C 2.565 0.421 0.640; C 3.823 -0.272 0.173; O 1.472 -0.500 0.471; H 2.813 -0.024 2.727; H 1.700 1.315 2.404; H 3.442 1.560 2.242; H 2.376 1.294 0.006; H 4.685 0.387 0.288; H 3.997 -1.174 0.763; H 3.742 -0.556 -0.876"}}, {"species": "Me2CO", "name": "acetone", "formula": "C3H6O", "smiles": "CC(C)=O", "spin": "singlet"}], "run_times": ["search over shapes, conformers and spins, with the learned potential OrbMol-v2, 3 runs (10 to 34 atoms): 17 to 154 s each on 4 vCPUs (AMD EPYC, Intel Xeon).", "PBE0-D3(BJ) relaxations and vibrations, in the DFT code (34 atoms): 275 s on 16 vCPUs (AMD EPYC).", "single points in four functionals, with PBE0's charges and bond orders, in the DFT code, 2 runs (34 atoms): 162 to 169 s each on 16 vCPUs (AMD EPYC).", "PBE0-D3(BJ) relaxations and vibrations, in the DFT code (24 atoms): 231 s on 8 vCPUs (AMD EPYC).", "single points in four functionals, with PBE0's charges and bond orders, in the DFT code (24 atoms): 139 s on 8 vCPUs (AMD EPYC).", "PBE0-D3(BJ) relaxations and vibrations, in the DFT code (10 atoms): 15 s on 4 vCPUs (AMD EPYC).", "single points in four functionals, with PBE0's charges and bond orders, in the DFT code (10 atoms): 29 s on 4 vCPUs (AMD EPYC).", "CCSD(T) in a triple-zeta basis, and MP2 in a quadruple-zeta one, in the DFT code, 2 runs (34 atoms): 47 to 50 s each on one H200.", "CCSD(T) in a triple-zeta basis, and MP2 in a quadruple-zeta one, in the DFT code (24 atoms): 482 s on 32 vCPUs (AMD EPYC).", "CCSD(T) in a triple-zeta basis, and MP2 in a quadruple-zeta one, in the DFT code (10 atoms): 11 s on 8 vCPUs (AMD EPYC).", "search for the saddle point, with the learned potential OrbMol-v2 (34 atoms): 1,258 s on 4 vCPUs (AMD EPYC).", "PBE0-D3(BJ) saddle search and vibrations, in the DFT code (34 atoms): 247 s on 16 vCPUs (AMD EPYC)."]}